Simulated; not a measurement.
{"material": "amorphous SiO₂/largely crystalline HfO₂ with an oxide layer of 75% V and 25% Ge", "family": "dipole layers between amorphous silica and largely crystalline hafnia", "design": {"dopant": "Ge", "codopant": "V", "share": 75}, "added_cations_1e14_per_cm2": {"Ge": 1.81, "V": 5.44}, "method": "Learned potentials made this structure. NEP89 quenched the two films, and PET-MAD relaxed them, and then, with every mass set to 25 u, melted the middle of the stack at 5000 K, held it at 3200 K for 4.5 ps, cooled it to 1400 K in 9 ps and then to 100 K, and relaxed it. r²SCAN at 500 eV (PAW, Γ point, dipole correction) then relaxed it for up to 12 steps, towards 0.12 eV/Å. Atoms tagged 0 stayed where the potentials put them, and those tagged 2 moved as one body. The undoped stacks' and crystalline oxides' values were calculated beforehand in the DFT code, with the same PAW files. A threshold shift is the vacuum step of a blank, which is the same stack with a layer of HfO₂, less this stack's.", "check_against_measurements": "This method missed its check: for six elements, differences between mean shifts were 0.32 V off, where 0.25 was allowed and predicting no change gives 0.44. That supports a large change's direction, and not its size. The other quantities are unchecked. No measured shift was compared for Ge. No measured shift was compared for V.", "limits": "There is no silicon channel, gate metal or fixed charge, and the layer was put at the interface by hand. The potentials have no explicit long-range electrostatics. PET-MAD's energies favour large dipoles more than r²SCAN's do, so it probably exaggerates differences between layers. The slab's free faces can set its gap. The melt's height is fixed by an assumed volume for each oxide, which the added thickness mostly repeats.", "note": "This is one small glass. Its step scatters from glass to glass by 0.6 to 1.2 V, depending on the layer, so only the mean of many is a prediction. A state's shares are as the DFT code divides it among the atoms, and another division would give other shares.", "zero_of_the_shifts": "The blank only adds HfO₂ to HfO₂, which should shift nothing, yet its vacuum step lies 0.26 ± 0.05 V from that of the stack with no layer, for an unknown cause. So the zero of these shifts is unsure by about that much, and those from the blank were mostly more negative than the measured ones.", "threshold_shift_of_all_cells_V": {"mean": -0.283, "standard_error": 0.065, "cells": 126, "mean_from_the_stack_with_no_layer": -0.012}, "r2SCAN": {"vacuum_step_hafnia_less_silica_eV": -1.187, "slab_gap_eV": 1.518, "highest_filled_state_shares": {"O": 0.95, "Si": 0.0, "Hf": 0.04, "Ge": 0.0, "V": 0.01}, "lowest_empty_state_shares": {"O": 0.28, "Si": 0.01, "Hf": 0.02, "Ge": 0.0, "V": 0.7}, "threshold_shift_V": -0.816, "largest_force_left_eV_per_angstrom": 0.09, "dopants": {"Ge": {"effective_coordination_number": 3.99, "oxygen_bond_angstrom": 1.737, "share_of_its_oxygens_on_Si": 0.71, "share_of_its_oxygens_on_Hf": 0.0}, "V": {"effective_coordination_number": 3.68, "oxygen_bond_angstrom": 1.704, "share_of_its_oxygens_on_Si": 0.23, "share_of_its_oxygens_on_Hf": 0.55}}, "Si_O_Si_bridges": 41, "oxygens_on_one_Si": 14, "O_O_bonds": 0}, "structure_from_the_learned_potentials": {"cell_angstrom": [10.5, 10.5, 31.0], "elements": "O O Si O Si Si Si O O O O Si O O O O O O O Si O Si O Si O Si Si O O Si O Si O O O O O Si O O Si O Si Si O O Si O O O O Si Si O O O Si O Si O O O O O O O O Si O Si Si O Hf O O Hf O Hf O O Hf O Hf O O O O O Hf Hf O O Hf O O O O Hf O O Hf O O O O O O O Hf Hf O O O O Hf O Hf O Hf Hf O O Hf Hf Hf O O Hf O O Hf O Hf O O O O Hf O Hf O O O O Ge O V O O O O O O V O O O O O O V V V O Ge O O V O O O", "tags": "011100011011011010010101011011011011110001000101111110110001100010011101221111111222212112211211212112111122122121222221122211212222211122112121111111111111111111111111111", "positions_angstrom": [[1.367, 3.552, 9.514], [0.981, 5.534, 11.143], [7.878, 5.37, 10.932], [3.893, 2.642, 14.206], [2.68, 0.043, 7.719], [1.785, 3.06, 8.018], [7.221, 2.867, 6.403], [4.794, 0.548, 12.392], [8.838, 9.336, 11.459], [1.906, 1.447, 7.951], [6.265, 9.002, 11.808], [4.761, 9.398, 12.287], [5.672, 4.278, 9.106], [10.046, 0.224, 14.723], [4.272, 8.822, 13.713], [3.459, 10.0, 9.065], [7.089, 9.054, 16.966], [0.466, 3.497, 7.093], [2.461, 7.602, 9.045], [2.336, 2.97, 13.708], [6.526, 1.433, 6.002], [0.258, 9.539, 15.575], [8.234, 2.994, 7.755], [7.401, 9.888, 11.052], [9.153, 5.465, 7.025], [0.9, 5.817, 17.881], [8.202, 3.197, 13.095], [6.089, 9.77, 7.236], [7.133, 0.963, 11.32], [5.92, 1.703, 12.097], [8.081, 5.749, 9.343], [10.446, 9.326, 11.332], [2.176, 3.419, 12.162], [5.876, 3.805, 6.616], [1.516, 1.616, 13.886], [0.478, 7.965, 12.027], [6.252, 5.466, 11.252], [2.03, 4.336, 10.82], [10.291, 7.312, 8.338], [7.688, 7.738, 7.813], [4.943, 3.433, 7.926], [9.486, 2.219, 13.147], [8.811, 6.591, 8.146], [9.366, 3.856, 6.873], [3.839, 0.305, 6.571], [3.776, 8.668, 11.207], [5.399, 0.698, 6.968], [3.577, 4.878, 10.606], [8.928, 6.367, 11.672], [5.744, 4.571, 14.713], [1.43, 8.996, 14.56], [0.0, 6.429, 12.094], [7.235, 5.109, 15.274], [5.242, 8.067, 9.026], [8.236, 3.907, 11.611], [0.094, 5.922, 13.616], [3.756, 8.474, 9.597], [8.5, 3.417, 5.483], [6.584, 8.789, 8.403], [5.203, 2.942, 11.336], [9.544, 8.432, 15.717], [1.533, 9.385, 7.422], [3.312, 3.668, 7.716], [7.314, 9.8, 9.452], [6.762, 2.396, 13.336], [0.505, 9.265, 9.815], [5.182, 1.82, 8.158], [0.068, 1.049, 13.442], [8.257, 4.281, 14.313], [5.15, 4.415, 10.639], [1.046, 8.33, 8.601], [0.397, 0.16, 12.12], [8.385, 9.652, 23.982], [4.887, 0.587, 25.51], [2.198, 6.825, 17.847], [0.931, 10.489, 18.899], [5.346, 1.747, 21.259], [3.318, 5.189, 21.151], [6.552, 8.598, 20.188], [7.509, 6.878, 18.438], [9.994, 2.033, 21.554], [10.132, 5.52, 23.701], [1.38, 4.401, 23.986], [3.135, 0.264, 23.698], [3.133, 5.511, 23.692], [9.709, 3.511, 17.066], [10.135, 0.269, 23.69], [2.713, 0.134, 20.132], [10.097, 5.306, 20.945], [6.635, 6.987, 25.083], [1.383, 0.586, 25.511], [1.393, 9.286, 22.022], [3.14, 3.241, 18.526], [1.38, 3.028, 25.461], [1.282, 4.654, 21.859], [4.166, 3.74, 16.691], [4.88, 3.029, 25.464], [6.131, 5.307, 18.46], [3.132, 2.985, 23.504], [0.863, 9.842, 17.004], [6.659, 3.36, 21.282], [8.382, 5.84, 25.517], [1.664, 1.874, 18.215], [1.349, 1.671, 22.057], [10.354, 5.989, 19.074], [7.905, 1.686, 21.359], [10.133, 8.243, 23.504], [6.634, 8.241, 23.5], [6.656, 7.093, 21.536], [10.134, 6.99, 25.089], [4.884, 5.838, 25.506], [4.692, 6.941, 21.468], [10.135, 2.993, 23.503], [8.558, 4.192, 21.875], [3.135, 6.984, 25.079], [3.134, 8.237, 23.496], [10.135, 1.736, 25.084], [6.636, 0.268, 23.693], [6.635, 1.734, 25.088], [3.212, 1.384, 21.577], [6.77, 5.388, 20.412], [8.385, 0.586, 25.51], [1.384, 9.651, 23.982], [3.134, 1.734, 25.089], [10.093, 8.796, 21.167], [9.761, 1.216, 18.255], [8.383, 8.281, 25.456], [3.004, 8.545, 21.015], [4.883, 8.279, 25.454], [8.386, 3.028, 25.458], [4.883, 4.396, 23.986], [6.635, 5.516, 23.694], [8.384, 4.403, 23.988], [2.185, 6.762, 20.852], [6.455, 3.174, 19.031], [8.237, 9.573, 21.912], [1.386, 8.28, 25.455], [4.885, 9.65, 23.982], [4.741, 9.808, 21.86], [6.587, 0.099, 21.139], [1.386, 5.839, 25.512], [5.014, 6.628, 17.365], [6.629, 2.989, 23.507], [9.008, 8.942, 19.092], [3.002, 8.307, 14.77], [3.028, 3.101, 20.492], [7.816, 8.374, 15.479], [4.982, 4.307, 21.974], [7.359, 6.698, 15.04], [8.976, 6.973, 21.334], [10.193, 0.29, 20.571], [3.623, 8.767, 16.351], [6.095, 2.005, 16.315], [3.698, 7.644, 17.69], [10.121, 3.34, 19.981], [6.736, 0.416, 19.007], [7.131, 4.715, 16.826], [4.441, 1.568, 18.328], [3.961, 8.464, 19.098], [4.187, 4.956, 19.249], [6.064, 1.718, 18.125], [10.455, 2.737, 18.237], [5.05, 3.164, 15.416], [1.024, 8.67, 19.702], [1.236, 5.681, 14.886], [7.41, 9.37, 14.332], [2.751, 6.571, 14.694], [7.504, 8.534, 18.621], [1.542, 4.346, 18.098], [1.777, 4.036, 14.779], [0.352, 5.975, 16.351]]}, "structure_after_r2SCAN": {"cell_angstrom": [10.5, 10.5, 31.0], "elements": "O O Si O Si Si Si O O O O Si O O O O O O O Si O Si O Si O Si Si O O Si O Si O O O O O Si O O Si O Si Si O O Si O O O O Si Si O O O Si O Si O O O O O O O O Si O Si Si O Hf O O Hf O Hf O O Hf O Hf O O O O O Hf Hf O O Hf O O O O Hf O O Hf O O O O O O O Hf Hf O O O O Hf O Hf O Hf Hf O O Hf Hf Hf O O Hf O O Hf O Hf O O O O Hf O Hf O O O O Ge O V O O O O O O V O O O O O O V V V O Ge O O V O O O", "tags": "011100011011011010010101011011011011110001000101111110110001100010011101221111111222212112211211212112111122122121222221122211212222211122112121111111111111111111111111111", "positions_angstrom": [[1.367, 3.552, 9.514], [0.973, 5.572, 11.083], [7.869, 5.373, 10.923], [3.952, 2.628, 14.106], [2.68, 0.043, 7.719], [1.785, 3.06, 8.018], [7.221, 2.867, 6.403], [4.786, 0.579, 12.306], [8.865, 9.441, 11.467], [1.906, 1.447, 7.951], [6.293, 9.044, 11.781], [4.792, 9.431, 12.247], [5.672, 4.278, 9.106], [10.079, 0.248, 14.665], [4.36, 8.881, 13.692], [3.459, 10.0, 9.065], [7.169, 9.018, 16.83], [0.466, 3.497, 7.093], [2.461, 7.602, 9.045], [2.391, 3.013, 13.675], [6.526, 1.433, 6.002], [0.314, 9.541, 15.465], [8.234, 2.994, 7.755], [7.418, 9.943, 11.038], [9.153, 5.465, 7.025], [1.022, 5.839, 17.798], [8.217, 3.176, 13.017], [6.089, 9.77, 7.236], [7.12, 1.018, 11.249], [5.907, 1.739, 12.043], [8.081, 5.749, 9.343], [10.467, 9.357, 11.333], [2.191, 3.469, 12.137], [5.876, 3.805, 6.616], [1.52, 1.697, 13.877], [0.447, 7.98, 12.027], [6.246, 5.501, 11.239], [2.03, 4.374, 10.796], [10.291, 7.312, 8.338], [7.688, 7.738, 7.813], [4.943, 3.433, 7.926], [9.495, 2.196, 13.035], [8.811, 6.591, 8.146], [9.366, 3.856, 6.873], [3.839, 0.305, 6.571], [3.791, 8.671, 11.201], [5.399, 0.698, 6.968], [3.571, 4.93, 10.572], [8.922, 6.355, 11.678], [5.804, 4.589, 14.594], [1.505, 9.064, 14.442], [0.001, 6.437, 12.07], [7.3, 5.11, 15.156], [5.242, 8.067, 9.026], [8.214, 3.888, 11.536], [0.156, 5.893, 13.571], [3.756, 8.474, 9.597], [8.5, 3.417, 5.483], [6.584, 8.789, 8.403], [5.18, 2.988, 11.321], [9.628, 8.403, 15.556], [1.533, 9.385, 7.422], [3.312, 3.668, 7.716], [7.314, 9.8, 9.452], [6.769, 2.396, 13.287], [0.505, 9.265, 9.815], [5.182, 1.82, 8.158], [0.109, 1.079, 13.394], [8.319, 4.27, 14.211], [5.14, 4.457, 10.627], [1.046, 8.33, 8.601], [0.494, 0.176, 12.097], [8.468, 9.632, 23.839], [4.97, 0.567, 25.366], [2.348, 6.811, 17.767], [1.029, 10.488, 18.772], [5.438, 1.728, 21.094], [3.413, 5.171, 21.006], [6.639, 8.572, 20.026], [7.662, 6.833, 18.315], [10.083, 2.025, 21.404], [10.215, 5.5, 23.557], [1.463, 4.381, 23.843], [3.218, 0.244, 23.554], [3.216, 5.491, 23.548], [9.859, 3.514, 16.865], [10.218, 0.249, 23.546], [2.791, 0.135, 20.013], [10.182, 5.281, 20.82], [6.718, 6.967, 24.939], [1.466, 0.566, 25.367], [1.472, 9.262, 21.88], [3.229, 3.218, 18.39], [1.463, 3.008, 25.317], [1.368, 4.633, 21.72], [4.251, 3.744, 16.561], [4.962, 3.009, 25.321], [6.237, 5.299, 18.346], [3.215, 2.965, 23.361], [0.932, 9.809, 16.891], [6.741, 3.338, 21.152], [8.465, 5.82, 25.373], [1.767, 1.864, 18.036], [1.423, 1.631, 21.949], [10.467, 6.003, 18.977], [7.994, 1.657, 21.24], [10.216, 8.223, 23.36], [6.716, 8.221, 23.356], [6.758, 7.09, 21.413], [10.217, 6.97, 24.945], [4.967, 5.818, 25.362], [4.802, 6.919, 21.346], [10.218, 2.973, 23.359], [8.65, 4.162, 21.732], [3.218, 6.964, 24.936], [3.217, 8.217, 23.352], [10.218, 1.716, 24.941], [6.718, 0.248, 23.549], [6.718, 1.714, 24.944], [3.286, 1.389, 21.449], [6.861, 5.374, 20.294], [8.468, 0.566, 25.367], [1.467, 9.631, 23.838], [3.217, 1.714, 24.945], [10.178, 8.784, 21.018], [9.866, 1.233, 18.088], [8.466, 8.261, 25.312], [3.104, 8.531, 20.911], [4.966, 8.259, 25.31], [8.469, 3.008, 25.314], [4.966, 4.376, 23.842], [6.718, 5.496, 23.551], [8.467, 4.383, 23.844], [2.295, 6.748, 20.708], [6.599, 3.155, 18.891], [8.309, 9.536, 21.762], [1.469, 8.26, 25.311], [4.968, 9.63, 23.838], [4.84, 9.785, 21.719], [6.678, 0.084, 20.98], [1.469, 5.819, 25.368], [5.144, 6.667, 17.278], [6.712, 2.969, 23.364], [9.102, 8.944, 18.958], [3.064, 8.371, 14.706], [3.096, 3.085, 20.35], [7.894, 8.361, 15.344], [5.067, 4.285, 21.83], [7.431, 6.694, 14.901], [9.067, 6.951, 21.197], [10.279, 0.282, 20.421], [3.68, 8.816, 16.289], [6.173, 1.993, 16.17], [3.82, 7.672, 17.604], [10.224, 3.322, 19.829], [6.86, 0.402, 18.843], [7.203, 4.703, 16.698], [4.561, 1.574, 18.228], [4.076, 8.491, 19.011], [4.306, 4.913, 19.111], [6.181, 1.713, 17.988], [10.571, 2.749, 18.063], [5.135, 3.162, 15.291], [1.104, 8.666, 19.557], [1.328, 5.734, 14.824], [7.476, 9.37, 14.211], [2.817, 6.644, 14.591], [7.612, 8.488, 18.486], [1.637, 4.349, 17.988], [1.931, 4.111, 14.752], [0.456, 6.037, 16.285]]}, "run_times": ["melt and quench of 2 cells with the learned potential PET-MAD, 64 runs (171 atoms): 2,425 to 5,981 s each on 4 vCPUs (AMD EPYC, Intel Xeon).", "r²SCAN relaxation, 128 runs (171 atoms): 120 to 1,253 s each on 16 vCPUs (AMD EPYC, Intel Xeon).", "HSE06 single point, 4 runs (171 atoms): 640 to 1,909 s each on 16 vCPUs (AMD EPYC, Intel Xeon)."]}